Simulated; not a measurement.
{"formula": "RbLiHfS3", "space_group": "Cmcm", "property": "point defect", "of": {"defect": "S vacancy", "site": ["S", "8f", 0, 0.3837, 0.5433]}, "method": {"name": "HSE06 supercell at one k-point, with the atoms held where r²SCAN left them after a search in PBEsol, and corrected for its size", "program": "VASP 6.6.1, with our DFT code for the band gap and the permittivities, and pydefect 0.10.1 for the correction", "known_error": "Seven anion vacancies' levels were 0.5 eV from measured ones on average."}, "notes": ["The remaining notes are on the crystal's structure and ground state.", "The gap in r²SCAN is typically 20 to 30% too narrow, by our tests."], "caution": "Some of these results are doubtful; see the notes after them.", "values": {"host_band_gap_eV": 2.51, "stable_charges": null, "transition_levels": [{"charges": "+2/+1", "above_valence_band_eV": null, "below_conduction_band_eV": null}, {"charges": "+1/0", "above_valence_band_eV": null, "below_conduction_band_eV": null}]}, "structure": {"cell": {"a": 3.789, "b": 14.504, "c": 9.967}, "sites": [["Rb", "4c", 0, 0.2624, 0.25], ["Li", "4c", 0, 0.5432, 0.25], ["Hf", "4a", 0, 0, 0], ["S", "4c", 0, 0.9517, 0.25], ["S", "8f", 0, 0.3837, 0.5433]], "relaxed_in": "r²SCAN", "starting_structure": "a calculated one, made by putting other elements into a structure from the Materials Project or the Crystallography Open Database and relaxing it with the learned potential PET-OMat"}, "ground_state": {"method": "r²SCAN", "program": "our DFT code", "energy_above_hull_meV_per_atom": 6, "magnetic_order": "none"}, "notes_on_the_results": {"notes": ["Charges from +2 to 0 were calculated, in a supercell of 60 atoms whose images lie 10.0 Å apart. There, at one mean-value k-point, away from Γ, VASP relaxed six defect structures with PBEsol, and then, with r²SCAN, the best at each charge that the defect held. A relaxation stops, often at its first step in the second functional, once it is predicted to gain under 4 meV more in the first or 8 meV in the second, and that gain is counted. One that runs out of steps may have up to 50 meV left. The size correction (after Kumagai and Oba) uses a static permittivity of 7 to 42 by axis. Of two sites it is on the one that is lowest at a charge of +2, by 0.62 eV in PBEsol. Its other charges were started only there, and on another site its levels may differ.", "VASP then ran HSE06 on two of the defect's structures and on the perfect cell, with the atoms held. Those are the states that were stable in r²SCAN or might become so, and the hybrid hasn't tested any other charge. The valence-band top is the perfect cell's highest level, moved by r²SCAN's step from its k-point to the true top, and the gap of 2.5 eV is HSE06's by our DFT code. These values leave out spin–orbit coupling, which narrows the ground state's gap by 0.02 eV.", "As the Fermi level rises through the gap, the defect's charge seems to go from +2 to +1, then 0. (+2/+1) isn't settled: at a charge of +1, the study in r²SCAN, with self-interaction taken out, traps its electron, and the hybrid binds it less than that study does, and by under 0.6 eV if at all, on a structure from that study. (+1/0) isn't settled: at a charge of +1, the study in r²SCAN, with self-interaction taken out, traps its electron, and the hybrid binds it less than that study does, and by under 0.6 eV if at all, on a structure from that study. It isn't known whether the defect can turn negative.", "Counting from the valence-band top, the study from r²SCAN's energies, in the same gap, has (+2/+1) at 1.99 eV; (+1/0) not settled. That study's energy at a charge of +1 isn't plain r²SCAN's, whose self-interaction tends to spread a carrier. The trapped electron's energy is taken from its orbital, as calculated in the same structure without that carrier. Not all of that study's levels are settled.", "At a charge of +2, its nearest Li (at first 2.32 Å away) moves about 0.1 Å outwards, and its 2 nearest Hf (at first 2.57 Å away) move about 0.45 Å outwards.", "In HSE06 some of the charge is in a band at a charge of +1, so that state is left out.", "With self-interaction taken out, the study in r²SCAN traps an electron 0.52 eV from the conduction-band bottom, at a charge of +1. Methods can differ by half an eV or more on such a carrier, even on one structure.", "These further numbers aren't settled. A state at a charge of +1 isn't counted, since some of the charge is in a band. If it is counted, then by HSE06's own states, at +2 and +1, (+2/+1) lies 0.28 eV below the conduction-band bottom. The energy of so spread an electron depends on the cell. At its one k-point, the perfect crystal's lowest empty level lies 0.16 eV above the conduction-band bottom, and the electron gains up to 0.10 eV by exchange with itself.", "HSE06 often makes so wide a gap too narrow, by a few tenths of an eV or, in the widest, by over 2 eV, so levels may lie further from one edge or both than is given, and one just inside the true gap may be missed.", "Another form of this crystal is 2 meV per atom lower, so this one may be unstable to a distortion that this supercell can't hold."]}, "run_times": {"this_property": ["Our DFT code, r²SCAN single point (12 atoms, 48 k-points): 9 s on 4 vCPUs (AMD EPYC).", "Our DFT code, HSE06 single point with band energies (12 atoms, 48 k-points, bands at 3 k-points): 77 s on 16 vCPUs (AMD EPYC).", "Our DFT code, r²SCAN single point with band energies (12 atoms, 80 k-points, bands at 4 k-points): 11 s on 4 vCPUs (AMD EPYC).", "Our DFT code, r²SCAN DFPT Γ-point phonons, permittivity and Born charges with their ground state (12 atoms, 81 k-points, 375-point k-mesh for the density and further k-points of its own for the field's response): 87 s on 16 vCPUs (AMD EPYC).", "pydefect, finite-size charge corrections, 10 runs: 2 to 5 s each on 4 vCPUs, summing to 28 s.", "Its runs, timed or not, include those on the perfect crystal, and the semilocal search for the defect's structures."]}}